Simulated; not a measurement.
{"formula": "MnPd6Al", "space_group": "P4/mmm", "property": "plasma frequency and Fermi velocity", "method": {"name": "r²SCAN", "program": "The DFT code and BoltzTraP2 26.3.1", "known_error": "In our tests on 28 metals, its plasma frequencies missed the measured ones by 13% in the median and were mostly too high, most of all in the magnets Fe and FeSn, at 1.7 and 2.6 times the measured."}, "notes": ["BoltzTraP2 interpolated the bands from 2754 irreducible k-points. The sums over the Fermi surface are at 300 K, without spin–orbit coupling. The plasma frequency is Drude's, unscreened. All electrons are taken to have one mean free path λ, which isn't calculated. Correlations that make electrons heavier are left out.", "These are the figures of the magnetic order that is given, and can change much with that order.", "The remaining notes are on the crystal's structure and ground state.", "r²SCAN can give a metal moments that are too large, or that the real one lacks, and can choose the wrong order."], "values": {"plasma_frequency_eV": 5.13, "rms_fermi_velocity_1e5_m_per_s": 4.27, "resistivity_times_mean_free_path_1e-16_ohm_m2": 9.57, "lowest_plasma_frequency_eV": 5.01, "highest_plasma_frequency_eV": 5.19, "resistivity_times_mean_free_path_along_best_axis_1e-16_ohm_m2": 9.56, "resistivity_times_mean_free_path_along_worst_axis_1e-16_ohm_m2": 9.58, "spin_polarisation_of_current_percent": 18}, "structure": {"cell": {"a": 3.903, "c": 7.699}, "sites": [["Mn", "1a", 0, 0, 0], ["Pd", "1c", 0.5, 0.5, 0], ["Pd", "1d", 0.5, 0.5, 0.5], ["Pd", "4i", 0, 0.5, 0.2543], ["Al", "1b", 0, 0, 0.5]], "relaxed_in": "r²SCAN", "starting_structure": "a calculated one from the Alexandria database"}, "ground_state": {"method": "r²SCAN", "program": "dft", "energy_above_hull_meV_per_atom": 27, "magnetic_order": "ferromagnetic"}, "notes_on_the_results": {"notes": ["The plasma frequency is 5.19 eV in the ab plane and 5.01 along c, with a root mean square of 5.13.", "The resistivity times λ is 9.58 × 10⁻¹⁶ Ω m² in the ab plane and 9.56 along c, with a harmonic mean of 9.57.", "The mean plasma frequency is 3.93 eV for the majority spin and 3.29 eV for the minority spin, which add in squares. In these sums the two spins have 0.35 and 0.46 states per eV and atom, with root-mean-square velocities of 4.98 and 3.64 × 10⁵ m/s. With one relaxation time, the current's spin polarisation is 18%, in favour of the majority spin."]}, "run_times": {"this_property": ["r²SCAN single point with band energies, 16 runs (8 atoms, 784 k-points, spin-polarised): from 12 s (bands at 175 k-points) to 27 s (bands at 320 k-points) on 16 vCPUs (AMD EPYC), summing to 5.2 min.", "BoltzTraP2, band interpolation and Boltzmann transport, 5 runs (8 atoms, 14 bands): from 16 s (72 irreducible k-points) to 79 s (2,754 irreducible k-points) on 4 vCPUs (AMD EPYC), summing to 2.6 min.", "Together these used 94 vCPU-minutes."]}}